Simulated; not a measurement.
{"title": "A matched pair for the selective deposition of HfO₂: HfCp(OMe)₃, with no inhibitor, on oxidised W and on SiO₂", "precursor": "HfCp(OMe)₃ [(cyclopentadienyl)trimethoxohafnium]", "series": ["Selective deposition: HfCp(OMe)₃ [(cyclopentadienyl)trimethoxohafnium], with no inhibitor, on two surfaces. The first is each member in turn, and the second is amorphous SiO₂ with 4.1 OH per nm²", "Selective deposition: each precursor, with no inhibitor, on two surfaces. The first is amorphous WO₃ with 4.1 OH per nm² (a model of tungsten's native oxide), and the second is amorphous SiO₂ with 4.1 OH per nm²"], "method": "Plane-wave PAW DFT, on periodic slabs. Learned potentials quenched any glass and proposed the poses and paths, and r²SCAN+rVV10 refined the lowest, so it gives the structures, bond lengths and charges. The other functionals' energies are single points on those structures, with hybrids only where the slab has a gap. A lower pose or path may exist, and only a few sorts of first reaction were searched.", "known_errors": "Such calculations failed our test of whether they predict a measured selectivity. A kinetic rule, which we fixed beforehand, turned their energies into a call of growth on one surface, on the other, or with no selectivity. It was right for 22 of 50 published cases (44%), where always saying “no selectivity” is right for 25. Of the 25 selective cases it got 6 and had 3 backwards, and it called 9 of the other 25 selective. Where all the functionals agreed it was right for 19 of 38. On 24 further cases it got 11, as does that same guess. This tests the slabs, the energies and that rule together, and says nothing of any one energy's accuracy. The simpler comparisons of rates that are given here weren't tested themselves, and neither they nor the methods' agreement should be read as a forecast of whether or where a film grows. Each surface is one small, ideal patch, which is taken to stay as it is. A rate is that of the most reactive site that was found, however scarce, so a face with few such sites can seem as reactive as one with many. Steps, grain boundaries, dirt, later reactions, the precursor's decomposition in the gas and the growth of nuclei are left out, so a ratio of first steps' rates isn't a film's selectivity. This method's transition states missed our check against measurements: r²SCAN+rVV10 put 18 of 19, mostly of small molecules on silicon and metals, lower against the gas than experiments do, and was off by 0.38 eV on average (76% of their mean size, or 3.7 decades in a rate at 250 °C), and rev-vdW-DF2 by 0.30 eV (59%). A second check judged r²SCAN+rVV10's mean errors by pass marks that we fixed beforehand. Its measurements are mostly of small molecules, and its desorptions mostly of weakly bound ones, near 200 K. The 55 free-energy barriers to desorption from metals were 22% off, mostly too high, which passes, but is no better than guessing one value for all (rev-vdW-DF2 was 30% off, mostly too low, and misses). Without Au and Ag r²SCAN+rVV10's error is 32%, which would miss. The 31 on bare oxides and graphite were 18% off, which passes (rev-vdW-DF2 was 29% off, and misses). The 20 prefactors of desorption were 1.5 decades off, mostly too high, which only just passes, but is no better than guessing one value for all. The 16 free-energy barriers to a first reaction on metals were 26% off, mostly too low, which misses (rev-vdW-DF2 was 26% off, mostly too low, and misses). The 14 free-energy barriers to a layer's decomposition on metals were 51% off, mostly too high, which misses, and is no better than guessing one value for all (rev-vdW-DF2 was 50% off, and misses). The worst was four times too high, in a perfect layer that left its fragments no free site, and 3 more layers gave no value. The 10 chances that a precursor reacts at a collision were 4.2 decades off, too high in 8, which misses, and is no better than guessing one value for all (rev-vdW-DF2 was 4.0 decades off, too high in 8, and misses). About half of those references are our estimates from the dose that saturates a face, whereas the calculation is for its best site. The 12 chances that H₂ or CH₄ reacts at a collision with a metal were 1.6 decades off, too high in 12, which passes (rev-vdW-DF2 was 1.0 decades off, too high in 10, and passes). The 43 full layers' densities were 27% off, which misses. On metals the outcome was right for 42 of 43 molecules that react on heating, and 18 of 27 that leave whole, which misses. Another 5 of its slowest cases hadn't ended. No rate was checked for a precursor of Mo, Ru or Hf, on a native oxide, or for any precursor on a layer. The SiO₂ slab isn't in its lowest form. The values here count from the slab as it was prepared, unless they say otherwise.", "definitions": "Energies are electronic ones, in eV, with no zero-point term. A binding energy, a top and a reaction energy count from the surface and the molecule apart, and are negative where they lie lower. A reaction's top is its highest saddle, or what stands in for one, and its products may lie higher still. Its barrier is that top above the whole molecule's bound state, as it's given. No barrier was searched between that state and the gas or a path's start, so the desorption barrier is taken as the binding's size. A reaction's values are those of the site where its path was followed, and its product may lie lower at another. A table of the fastest reaction's rates takes each method's own fastest at each temperature. A star marks what is bound to the surface, and ·H a molecule or ligand that has taken up a hydrogen.", "rates": {"about": "Rates are by transition-state theory, from each named method's energies on r²SCAN+rVV10's structures, with a value for each temperature. The spread is the range of the methods' logarithms. rev-vdW-DF2 and optB88-vdW are close kin, so their agreement shows little. Gases are ideal, with their translation, rigid rotation, symmetry number and spin. Calculated vibrations are r²SCAN+rVV10's harmonic ones, of the whole molecule and of the surface's light atoms that it engages. A small imaginary one counts as real, and any under 50 cm⁻¹ is raised to that. Estimated vibrations come from a rule of ours, which turns a gas's rigid motions into soft vibrations and is fitted to calculated ones, so their prefactors are only typical ones. On 919 calculated states, most of them outside that fit, it misses the free energy's thermal part by 12% on average (about 13-fold in a rate at 280 °C), and by far more with bulky ligands, so it's shifted to match a like calculated state where there is one. Every site is taken to cover 0.2 nm², to match the calculated one, to ignore its neighbours and to trap each molecule that strikes it while it's empty. Desorption follows from that by detailed balance. “At once” marks a constant over kT/h, about 10¹³ s⁻¹, where this theory fails and no spread is given. A reaction's rate is how fast an unreacted site is converted for good, if that were its only reaction. A product can fall back until its by-product leaves, or until a further step uses it up, which is assumed to take a second. Only the time that a site spends unreacted is counted, so a rate can exceed that step's. The rate includes the wait for a molecule, so it can't exceed the collisions, and methods that all reach that limit may still differ on the barrier. Tunnelling, other conformers and a weakly bound molecule's free gliding are left out, so the spread isn't the whole error. These are single steps on an ideal face, and not rates of growth.", "celsius": [150, 250, 350], "pressures_Pa": {"precursor": 10}}, "surfaces": {"oxidised W": {"is": "amorphous WO₃ with 4.1 OH per nm² (a model of tungsten's native oxide)", "note": "This is one patch of 1.5 nm² of one glass, whose sites differ from each other and from other patches'. All of its W is W(VI), where a real native oxide has lower oxides and the metal beneath it, which can take or give electrons.", "slab's_band_edges_from_the_vacuum_eV": {"r²SCAN+rVV10": {"highest_filled": -8.19, "lowest_empty": -5.36}, "HSE06-D3(BJ)": {"highest_filled": -8.97, "lowest_empty": -5.14}}}, "SiO₂": {"is": "amorphous SiO₂ with 4.1 OH per nm²", "note": "This is one patch of 1.5 nm² of one glass, whose sites differ from each other and from other patches'. It has strained small rings, and hollows about 5 Å deep.", "slab's_band_edges_from_the_vacuum_eV": {"r²SCAN+rVV10": {"highest_filled": -8.15, "lowest_empty": -1.93}, "HSE06-D3(BJ)": {"highest_filled": -9.09, "lowest_empty": -1.75}}}}, "precursor_on_the_clean_surfaces": {"oxidised W": {"cell": "1.46 nm², 105 atoms before the gas, 1×1 k-points and 540 eV", "doubts": ["Some of these results are doubtful; see the notes after them."], "whole_molecule": {"held_by": "2 bonds between its O and the face's W and 2 bonds between its Hf and the face's O", "shortest_distances_Å": {"its O to the face's W": 2.03, "its Hf to the face's O": 2.19}, "its_most_stretched_bond": "Hf–O, by 22%", "bader_charge_of_the_bound_molecule_e": 0.27, "binding_energy_eV": {"r²SCAN+rVV10": -2.02, "rev-vdW-DF2": -1.64, "optB88-vdW": -2.01, "HSE06-D3(BJ)": -1.66, "ωB97M-V": -1.99, "spread": "0.38 eV (19%)"}, "vibrations": "calculated", "desorption": {"log10_prefactor_per_second_at_250_C": 22.8, "log10_rate_constant_per_second": {"r²SCAN+rVV10": [0.3, 4.6, 7.5], "rev-vdW-DF2": [4.9, 8.4, 10.7], "optB88-vdW": [0.5, 4.8, 7.7], "HSE06-D3(BJ)": [4.6, 8.1, 10.4], "ωB97M-V": [0.7, 5.0, 7.8], "spread": [4.6, 3.8, 3.2]}}}, "fastest_reaction_by_r²SCAN+rVV10_at_250_C": {"equation": "O–H* + HfCp(OMe)₃ → O–Hf(C₅H₅)(OMe)₂* + MeOH", "doubts": ["Some of these results are doubtful; see the notes after them."], "sort": "exchange of its OMe with the face's O–H", "reaction_energy_with_the_by_product_in_the_gas_eV": {"r²SCAN+rVV10": -1.77, "rev-vdW-DF2": -1.56, "optB88-vdW": -1.86, "HSE06-D3(BJ)": -1.69, "ωB97M-V": -1.8, "spread": "0.30 eV (17%)"}, "desorption_barrier_of_the_by_product_eV": {"r²SCAN+rVV10": 0.14, "rev-vdW-DF2": 0.02, "optB88-vdW": 0.04, "HSE06-D3(BJ)": 0.16, "ωB97M-V": 0.11, "spread": "0.14 eV (100%)"}, "vibrations": "calculated", "notes_on_the_results": {"doubts": ["No barrier was found on the path to its product, so its rate is an upper limit."]}}, "log10_rate_of_the_fastest_reaction_per_site_per_second": {"r²SCAN+rVV10": [4.1, 4.1, 4.1], "rev-vdW-DF2": [4.1, 4.1, 4.1], "optB88-vdW": [4.1, 4.1, 4.1], "HSE06-D3(BJ)": [4.1, 4.1, 4.1], "ωB97M-V": [4.1, 4.1, 4.1], "spread": [0.0, 0.0, 0.0]}, "other_reactions": [{"equation": "HfCp(OMe)₃ → Hf(C₅H₅)(OMe)₂* + OMe*", "doubts": ["Some of these results are doubtful; see the notes after them."], "r²SCAN+rVV10": {"top_eV": -1.58, "reaction_energy_eV": -1.75}, "notes_on_the_results": {"doubts": ["At 250 °C its product mostly falls back.", "Another proposed path, which might be lower, came to nothing in DFT."]}}], "notes_on_the_results": {"doubts": ["The bound molecule has a bond far longer than in the gas (Hf–O, by 22%), so it's only loosely called whole.", "D3's coefficients for W switch near these structures, by a step of about 0.13 eV for each such atom, so HSE06-D3(BJ)'s values are less sure.", "The relaxation of the bound molecule ran out of steps, with a largest force of 0.05 eV/Å."]}}, "SiO₂": {"cell": "1.45 nm², 101 atoms before the gas, 1×1 k-points and 540 eV", "whole_molecule": {"held_by": "2 hydrogen bonds between its O and the face's H", "shortest_distances_Å": {"its O to the face's H": 1.59}, "its_most_stretched_bond": "Hf–O, by 3%", "bader_charge_of_the_bound_molecule_e": 0.09, "binding_energy_eV": {"r²SCAN+rVV10": -1.45, "rev-vdW-DF2": -1.36, "optB88-vdW": -1.67, "HSE06-D3(BJ)": -1.58, "ωB97M-V": -1.44, "spread": "0.31 eV (21%)"}, "vibrations": "calculated", "desorption": {"log10_prefactor_per_second_at_250_C": 22.1, "log10_rate_constant_per_second": {"r²SCAN+rVV10": [6.0, 9.1, 11.1], "rev-vdW-DF2": [7.1, 10.0, 11.9], "optB88-vdW": [3.4, 7.0, 9.4], "HSE06-D3(BJ)": [4.4, 7.8, 10.1], "ωB97M-V": [6.1, 9.2, 11.2], "spread": [3.7, 3.0, 2.5]}}}, "fastest_reaction_by_r²SCAN+rVV10_at_250_C": {"equation": "O–H* + HfCp(OMe)₃ → O–Hf(C₅H₅)(OMe)₂* + MeOH", "sort": "exchange of its OMe with the face's O–H", "lengths_at_its_top_Å": {"O–H, parting": 1.1, "H–O, forming": 1.33, "Hf–O, forming": 2.29}, "barrier_eV": {"r²SCAN+rVV10": 0.31, "rev-vdW-DF2": 0.36, "optB88-vdW": 0.4, "HSE06-D3(BJ)": 0.41, "ωB97M-V": 0.37, "spread": "0.10 eV (32%)"}, "top_eV": {"r²SCAN+rVV10": -1.14, "rev-vdW-DF2": -1.0, "optB88-vdW": -1.27, "HSE06-D3(BJ)": -1.17, "ωB97M-V": -1.08, "spread": "0.27 eV (24%)"}, "reaction_energy_with_the_by_product_in_the_gas_eV": {"r²SCAN+rVV10": -1.13, "rev-vdW-DF2": -1.07, "optB88-vdW": -1.27, "HSE06-D3(BJ)": -1.31, "ωB97M-V": -1.18, "spread": "0.24 eV (21%)"}, "desorption_barrier_of_the_by_product_eV": {"r²SCAN+rVV10": 0.64, "rev-vdW-DF2": 0.51, "optB88-vdW": 0.62, "HSE06-D3(BJ)": 0.51, "ωB97M-V": 0.64, "spread": "0.13 eV (20%)"}, "vibrations": "calculated", "log10_prefactor_per_second_at_250_C": 12.6}, "log10_rate_of_the_fastest_reaction_per_site_per_second": {"r²SCAN+rVV10": [4.1, 4.1, 3.5], "rev-vdW-DF2": [4.1, 3.8, 2.5], "optB88-vdW": [4.1, 4.1, 4.0], "HSE06-D3(BJ)": [4.1, 4.1, 3.7], "ωB97M-V": [4.1, 4.0, 3.1], "spread": [0.0, 0.3, 1.5]}, "other_reactions": [{"equation": "O–H* + HfCp(OMe)₃ → O–Hf(OMe)₃* + CpH", "r²SCAN+rVV10": {"top_eV": -0.41, "reaction_energy_with_the_by_product_in_the_gas_eV": -0.88}}]}}, "comparison": {"about": "These are calculated steps on ideal slabs, and no forecast of whether or where a film grows, even where the methods agree. A rule that we built on such steps called 22 of 50 published cases of selective deposition rightly (44%), where always saying “no selectivity” gets 25. What follows comes from the same states as the rates above. The precursor's uptake is how often an empty site gains it for at least a second. Where the bound molecule stays that long, every collision is assumed to count, less any that a calculated saddle before that state turns back. Otherwise it's the collisions times the chance of its likeliest reaction that leaves its central atom there. It has a range where a product can fall back or carry that atom off, or where the whole molecule, if it ignored its neighbours, would fill most sites but leaves within a second, as the further step that uses that state up takes a second or no time. Where r²SCAN+rVV10 has a by-product leave within that second, its calculated exit is the further step, and gives no range.", "log10_of_the_precursor's_uptake_on_oxidised W_over_that_on_SiO₂": {"r²SCAN+rVV10": [0.0, 0.0, 0.6], "rev-vdW-DF2": [0.0, 0.3, 1.6], "optB88-vdW": [0.0, 0.0, 0.1], "HSE06-D3(BJ)": [0.0, 0.0, 0.4], "ωB97M-V": [0.0, 0.1, 1.0], "spread": [0.0, 0.3, 1.5]}, "at_250_C": "By r²SCAN+rVV10, on oxidised W the precursor is taken up by reacting (O–H* + HfCp(OMe)₃ → O–Hf(C₅H₅)(OMe)₂* + MeOH), at about 10^4 s⁻¹. On oxidised W DFT didn't search for a barrier on the way to that path's start, so the rate may be too high. On SiO₂ the precursor is taken up by reacting (O–H* + HfCp(OMe)₃ → O–Hf(C₅H₅)(OMe)₂* + MeOH), at about 10^4 s⁻¹. Its calculated uptake is within tenfold on the two by all 5 methods. It's over 1 s⁻¹ on both by all 5 methods."}, "run_times": {"about": "Measured hours of all the calculations that this pair draws on, most of which other records share. A card is a GPU.", "programs": ["dft", "dft", "PET-MAD-S 1.6.0", "dft-python", "simple-dftd3 1.7"], "r²SCAN+rVV10": {"core_hours": 446.43, "card_hours": 0.21}, "rev-vdW-DF2": {"core_hours": 16.4}, "optB88-vdW": {"core_hours": 12.71}, "HSE06-D3(BJ)": {"core_hours": 25.21, "card_hours": 0.07}, "ωB97M-V": {"core_hours": 82.8, "card_hours": 0.16}, "searches, and other runs": {"core_hours": 279.91, "card_hours": 0.19}}}